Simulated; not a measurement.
{"formula": "Zr5Sn3Ge", "space_group": "P6_3/mcm", "property": "relaxed structure and formation energy", "method": {"name": "r²SCAN", "program": "dft", "known_error": "On alloys and other crystals with few anions or none in our tests, it missed measured formation enthalpies by 0.05 eV per atom and volumes by 1.5% on average. Its competing phases and elements may have used any of our builds. Put on one zero, their energies agreed within 0.13 meV per atom in nine of ten, but about one magnetic run in fifty ended in another state."}, "notes": ["A learned potential took the relaxation's first steps, and DFT finished it. No distortion of lower symmetry was looked for, except any that an order of spins or orbitals brings, so the crystal may be unstable against one.", "The values with spin–orbit coupling rest on a further run, with no atom moved. All the others leave it out.", "The hull is built from a list of measured and predicted phases of these elements, in the same method. Most of those were relaxed by a learned potential and then loosely by DFT, which in a few left the potential's cell as it was.", "In our tests the cohesive energies of 22 transition metals missed by 0.4 eV per atom on average, and a compound carries its elements' errors in proportion.", "The states at the Fermi level are averaged over about 0.1 eV.", "A label such as Zr1 counts that element's sites, in the structure's order.", "Our list of phases has no other structure of this formula, so none was compared.", "r²SCAN puts grey tin, the reference for Sn, about 0.1 eV per atom too far below white tin, the metal (against the real difference in Mehl et al., arXiv:2010.07168). So a metal's formation energy can be about 0.1 eV too high for each Sn atom, as our fit to measured intermetallics also finds, with a wide scatter. That changes its energy above the hull only where elemental Sn is a competing phase."], "values": {"formation_energy_eV_per_atom": -0.776, "energy_above_hull_meV_per_atom": 0, "cohesive_energy_eV_per_atom": 5.46, "band_gap_eV": 0.0, "states_at_fermi_level_per_eV_per_atom": 0.5, "unenhanced_sommerfeld_coefficient_mJ_per_K2_per_mol_of_atoms": 1.18, "density_g_per_cm3": 7.6, "volume_Å3_per_atom": 21.48, "magnetic_order": "none", "formation_energy_with_spin_orbit_eV_per_atom": -0.778, "band_gap_with_spin_orbit_eV": 0.0, "states_at_fermi_level_with_spin_orbit_per_eV_per_atom": 0.5, "dimensions_of_bonding": 3, "is_polar": false, "nearest_neighbours_Å": {"Zr–Ge": 2.72, "Zr–Zr": 2.95, "Zr–Sn": 2.99}, "neighbours": {"Zr1": "8 Zr (2 at 2.95 and 6 at 3.57 Å) and 6 Sn at 3.06 Å", "Zr2": "2 Ge at 2.72 Å (66° apart), 5 Sn (1 at 2.99, 2 at 3.02 and 2 at 3.16 Å) and 8 Zr (4 at 3.57 and 4 at 3.73 Å)", "Sn": "9 Zr at 2.99 to 3.16 Å and 2 Sn at 3.48 Å", "Ge": "6 Zr at 2.72 Å and 2 Ge at 2.95 Å"}, "shortest_distances_of_other_pairs_Å": {"Sn–Ge": 3.73}, "lowest_mixture_of_other_formulas": [{"formula": "Zr5Sn4", "space_group": "P6_3/mcm", "share_of_atoms": 0.75, "formation_energy_eV_per_atom": -0.65, "structure_is_from": "the Materials Project"}, {"formula": "Zr5Ge4", "space_group": "P4_12_12", "share_of_atoms": 0.25, "formation_energy_eV_per_atom": -0.921, "structure_is_from": "the Materials Project"}], "energy_above_that_mixture_meV_per_atom": -59}, "structure": {"cell": {"a": 8.701, "c": 5.898}, "sites": [["Zr", "4d", "1/3", "2/3", 0], ["Zr", "6g", 0.2622, 0, 0.25], ["Sn", "6g", 0.6063, 0, 0.25], ["Ge", "2b", 0, 0, 0]], "relaxed_in": "r²SCAN", "before_relaxation": {"source": "a guess, made by putting other elements into another crystal's structure, and relaxing or resizing it with learned potentials", "space_group": "P6_3/mcm", "cell": {"a": 8.704, "c": 5.892}, "sites": [["Zr", "4d", "1/3", "2/3", 0], ["Zr", "6g", 0.2619, 0, 0.25], ["Sn", "6g", 0.6068, 0, 0.25], ["Ge", "2b", 0, 0, 0]]}}, "notes_on_the_results": {"notes": ["The formation energy is relative to ω-Zr (lower in r²SCAN than its usual form), grey Sn and diamond Ge.", "The relaxed crystal is itself among the listed phases, one built by analogy with a form of Zr₅Sn₃Si.", "No lower state came from starting with parallel or opposed spins."]}, "run_times": {"relaxation_and_ground_state": ["The learned potential PET-MAD, first guess at the structure, which DFT may not use (18 atoms): 12 s on 4 vCPUs (Intel Xeon).", "r²SCAN single point, 7 runs (18 atoms): from 15 s (96 k-points, light settings) to 42 s (96 k-points, spin-polarised, light settings) on 4 vCPUs (AMD EPYC), summing to 3.4 min.", "r²SCAN single point, 4 runs: from 10 s (18 atoms, 324 k-points) to 41 s (36 atoms, 48 k-points, spin-polarised, light settings) on 16 vCPUs (AMD EPYC), summing to 90 s.", "r²SCAN relaxation (18 atoms, 175 k-points, 4 steps): 11 s on 16 vCPUs (AMD EPYC).", "r²SCAN single point with band energies (18 atoms, 175 k-points, bands at 78 k-points): 19 s on 16 vCPUs (AMD EPYC).", "r²SCAN single point with density of states (18 atoms, 80 k-points, 640-point k-mesh for the density of states): 15 s on 16 vCPUs (AMD EPYC).", "r²SCAN+SOC single point with density of states (18 atoms, 80 k-points, 640-point k-mesh for the density of states): 41 s on 16 vCPUs (AMD EPYC).", "Together these used 61 vCPU-minutes."]}}